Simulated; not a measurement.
{"formula": "Y3ONSe2", "space_group": "C2/m", "property": "lattice thermal conductivity", "of": {"temperature_K": 600}, "method": {"name": "the phonons' Boltzmann equation with three-phonon, four-phonon and isotope scattering, and wave-like tunnelling between branches, on forces from r²SCAN", "program": "The DFT code, phono3py 4.13 and FourPhonon 1.3, with our own scripts for the force constants", "known_error": "In our test of r²SCAN near 300 K on 44 crystals that are bonded in three dimensions, it lay typically 13% above single crystals' measured values and 50% above polycrystals', and one in ten was off by a factor of 2."}, "notes": ["The crystal is taken as perfectly ordered, and any mixing of its elements on one kind of site, as in a solid solution, would usually lower the conductivity, and greatly if their masses differ widely.", "The conductivity is a mean over directions, for the perfect lattice as it is at 0 K, whether or not that survives to this temperature.", "The force constants were fitted to the forces in 100 randomly displaced supercells, with Born charges found by perturbation theory with r²SCAN.", "The strongest bonds set the cubic forces' share, which says little of a loosely held atom.", "The carriers' medians are weighted by the heat that each mode carries, and that of the free path needn't be the product of the other two. These medians follow whichever modes still carry the heat, so more scattering can raise them.", "Branches are counted from the lowest at each wavevector.", "The phonons' mesh has 630 wavevectors, and a listed mode's share of the heat is that of all its equivalent wavevectors together. The modes nearest Γ also stand for the longer waves that the mesh misses, so their shares, and those of the lowest frequencies, depend on the mesh. The four-phonon rates are sampled at random, so the lifetime and share of a mode that is scattered mostly that way can be far off.", "Tunnelling between branches is in the conductivity, and is left out of the shares of the heat and of the medians.", "An element's sites are numbered in the order in which the structure lists them.", "Wavevectors q are in the reciprocal axes of the conventional cell.", "The remaining notes are on the crystal's structure and ground state.", "The gap in r²SCAN is typically 20 to 30% too narrow, by our tests."], "values": {"conductivity_W_per_m_K": 2.3, "conductivity_by_axis_W_per_m_K": {"a": 1.8, "b": 3.1, "c": 1.8}, "principal_conductivities_W_per_m_K": [1.7, 1.9, 3.1], "isotopically_pure_conductivity_W_per_m_K": 2.3, "conductivity_in_100_nm_grains_W_per_m_K": 1.9, "conductivity_by_axis_within_one_100_nm_grain_W_per_m_K": {"a": 1.5, "b": 2.7, "c": 1.4}, "frequency_below_which_heat_is_carried_in_100_nm_grains_cm-1": {"50%": 84, "90%": 202}, "percent_of_heat_by_the_lowest_three_branches_in_100_nm_grains": 44, "lattice_thermal_diffusivity_mm2_per_s": 1.2, "isochoric_heat_capacity_MJ_per_m3_K": 1.92, "heat_carriers": {"median_free_path_nm": 9.4, "median_speed_km_per_s": 2.4, "median_lifetime_ps": 4.2, "percent_of_heat_capacity_that_carries_half_the_heat": 1.8}, "frequency_below_which_heat_is_carried_cm-1": {"50%": 68, "90%": 182}, "percent_of_heat_by_frequency_cm-1": {"0 to 50": 39, "50 to 100": 27, "100 to 150": 19, "150 to 200": 6, "200 to 250": 3, "250 to 300": 0, "over 300": 5}, "percent_of_heat_by_branch": {"1": 17, "2": 21, "3": 15, "4": 5, "5": 4, "6": 4, "7 to 42": 35}, "modes_that_carry_the_most_heat": [{"branch": 3, "at": "q = (0, 0, 1/7)", "equivalent_wavevectors": 2, "frequency_cm-1": 26, "speed_km_per_s": 5.3, "lifetime_ps": 33, "percent_of_heat": 3.0}, {"branch": 2, "at": "q = (0, 1/15, 1/7)", "equivalent_wavevectors": 4, "frequency_cm-1": 23, "speed_km_per_s": 3.1, "lifetime_ps": 47, "percent_of_heat": 2.9}, {"branch": 3, "at": "q = (0, 1/15, 0)", "equivalent_wavevectors": 2, "frequency_cm-1": 32, "speed_km_per_s": 5.6, "lifetime_ps": 20, "percent_of_heat": 2.5}, {"branch": 2, "at": "q = (1/3, 0, −1/7)", "equivalent_wavevectors": 2, "frequency_cm-1": 24, "speed_km_per_s": 2.9, "lifetime_ps": 55, "percent_of_heat": 2.1}, {"branch": 1, "at": "q = (0, 1/15, 0)", "equivalent_wavevectors": 2, "frequency_cm-1": 17, "speed_km_per_s": 2.9, "lifetime_ps": 53, "percent_of_heat": 1.8}, {"branch": 1, "at": "q = (0, 1/15, 1/7)", "equivalent_wavevectors": 4, "frequency_cm-1": 20, "speed_km_per_s": 2.7, "lifetime_ps": 30, "percent_of_heat": 1.4}, {"branch": 1, "at": "q = (1/3, 0, −1/7)", "equivalent_wavevectors": 2, "frequency_cm-1": 21, "speed_km_per_s": 3.1, "lifetime_ps": 32, "percent_of_heat": 1.4}, {"branch": 2, "at": "q = (1/3, 1/15, 0)", "equivalent_wavevectors": 4, "frequency_cm-1": 30, "speed_km_per_s": 3.1, "lifetime_ps": 12, "percent_of_heat": 1.0}], "heat_capacity_weighted_anharmonic_linewidth_percent_of_frequency": 3.2, "cubic_forces_at_classical_thermal_displacements_percent_of_harmonic": 21, "four_phonon_percent_of_heat_carrying_phonons_scattering": 17, "tunnelling_percent_of_conductivity": 12}, "structure": {"cell": {"a": 15.497, "b": 3.902, "c": 9.721, "beta": 98.17}, "sites": [["Y", "4i", 0.0478, 0, 0.2573], ["Y", "4i", 0.1939, 0, 0.6751], ["Y", "4i", 0.393, 0, 0.0564], ["O", "4i", 0.4622, 0, 0.8627], ["N", "4i", 0.0948, 0, 0.8103], ["Se", "4i", 0.2145, 0, 0.1495], ["Se", "4i", 0.3695, 0, 0.5301]], "relaxed_in": "r²SCAN", "starting_structure": "a calculated one, made by putting other elements into a structure from the Materials Project or the Crystallography Open Database and relaxing it with the learned potential PET-OMat"}, "ground_state": {"method": "r²SCAN", "program": "dft", "energy_above_hull_meV_per_atom": 2, "magnetic_order": "none"}, "notes_on_the_results": {"notes": ["The direction of the lowest principal value lies 39° from c.", "The conductivity would be 25% higher without four-phonon scattering, and 1% lower in the relaxation-time approximation.", "Our own correction for the longest sound waves, which phono3py's mesh samples poorly, gives 8% of the conductivity.", "The grains' walls are taken to scatter every phonon. The conductivity in grains includes 0.28 W/(m K) of tunnelling, which was calculated again with the walls' scattering added to the modes' widths. The values by axis within one grain include tunnelling.", "Tunnelling isn't calculated again for the mean values without four-phonon scattering and with one isotope of each element, but is held at 0.28 W/(m K).", "By the fitted force constants, the lowest optical mode at Γ is 62 cm⁻¹, moving the atoms mostly along a, with 85% of its kinetic energy on Se (81% on Se2) and 14% on Y; and the lowest mode of the waves that double the cell, at q = (0, 0, 1/2), is 27 cm⁻¹, moving the atoms mostly along a, with 67% of its kinetic energy on Y (26% on Y1 and 23% on Y3) and 25% on Se (22% on Se1). Under 40 cm⁻¹ the fit can be off by tens of cm⁻¹, and can hide a weak instability. A mode can be low because its atoms are heavy, so these shares needn't show which atom is held most loosely.", "A separate calculation of its harmonic spectrum, by frozen waves, found no imaginary mode at its own wavevectors."]}, "run_times": {"this_property": ["Drawing of randomly displaced supercells: 2 s on 4 vCPUs (AMD EPYC).", "r²SCAN single point, 76 runs: from 6 s (42 atoms, 2×2×2 k-mesh) to 23 s (70 atoms, 8 k-points) on 16 vCPUs (AMD EPYC), summing to 15 min.", "r²SCAN single point, 28 runs: from 15 s (70 atoms, 1 k-point) to 37 s (70 atoms, 2 k-points) on 4 vCPUs (AMD EPYC), summing to 13 min.", "r²SCAN DFPT permittivity and Born charges with their ground state (14 atoms, 60 k-points, further k-points of its own for the field's response): 42 s on 16 vCPUs (AMD EPYC).", "phono3py and FourPhonon, phonon Boltzmann transport with three-phonon scattering and randomly sampled four-phonon processes, after a fit of force constants to given forces (14 atoms, 630 three-phonon q-points): 5.7 min on 16 vCPUs (AMD EPYC).", "Together these used 6.7 vCPU-hours."]}}